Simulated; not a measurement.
{"formula": "ZnS", "space_group": "P6_3mc", "property": "dielectric response", "method": {"name": "r²SCAN perturbation theory, at 0 K", "program": "dft", "known_error": "In our tests against measurements, in r²SCAN, electronic permittivities of main-group and closed-shell compounds were typically 4% too high (65 crystals), and static ones under 20 were 4% off (85, mostly measured at room temperature)."}, "notes": ["The indices and the reflectance, at normal incidence, hold well below the gap and above the vibrations, and the polarisability is by Clausius and Mossotti's relation. A single permittivity is a mean over directions, and the single index and the reflectance follow from the mean electronic permittivity. The principal indices are listed lowest first, and the birefringence is their spread.", "Tensors have x along a and y in the plane of a and b, and a Born tensor is that of the atom at its site's listed position, with a row for each direction of the field. An element's sites are numbered in the structure's order.", "The listed frequencies are harmonic, at Γ and transverse, with each degenerate set given once. Stability away from Γ wasn't calculated.", "The static permittivity is for a cell that keeps its shape, so it leaves out any part from a piezoelectric strain.", "The remaining notes are on the crystal's structure and ground state.", "The gap in r²SCAN is typically 20 to 30% too narrow, by our tests."], "caution": "Some of these results are doubtful; see the notes after them.", "structure": {"cell": {"a": 3.809, "c": 18.688}, "sites": [["Zn", "2a", 0, 0, 0], ["Zn", "2b", "1/3", "2/3", 0.1668], ["Zn", "2b", "1/3", "2/3", 0.8332], ["S", "2a", 0, 0, 0.1251], ["S", "2b", "1/3", "2/3", 0.2916], ["S", "2b", "1/3", "2/3", 0.9581]], "relaxed_in": "r²SCAN", "starting_structure": "a calculated one from the Materials Project"}, "values": {"static_permittivity": 8.49, "electronic_permittivity": 5.42, "ionic_permittivity": 3.07, "refractive_index": 2.33, "principal_refractive_indices": [2.325, 2.325, 2.333], "birefringence": 0.008, "reflectance_below_the_gap": 0.159, "electronic_polarisability_Å3_per_formula_unit": 5.57, "static_permittivity_tensor": [[8.44, 0, 0], [0, 8.44, 0], [0, 0, 8.59]], "electronic_permittivity_tensor": [[5.41, 0, 0], [0, 5.41, 0], [0, 0, 5.44]], "born_charges_e": [{"site": "Zn1", "mean": 1.98, "tensor": [[1.97, 0, 0], [0, 1.97, 0], [0, 0, 1.99]]}, {"site": "Zn2", "mean": 1.98, "tensor": [[1.96, 0, 0], [0, 1.96, 0], [0, 0, 2.02]]}, {"site": "Zn3", "mean": 1.99}, {"site": "S1", "mean": -1.98, "tensor": [[-1.97, 0, 0], [0, -1.97, 0], [0, 0, -2.01]]}, {"site": "S2", "mean": -1.98}, {"site": "S3", "mean": -1.98, "tensor": [[-1.97, 0, 0], [0, -1.97, 0], [0, 0, -2.01]]}], "infrared_active_frequencies_cm-1": [66, 67, 172, 173, 272, 274, 281, 285, 338, 339], "permittivity_that_each_adds": [0.0, 0.0, 0.0, 0.0, 1.05, 2.01, 0.01, 0.0, 0.0, 0.0], "other_optical_frequencies_cm-1": [43, 44, 72, 101, 102, 196, 275, 278, 287, 338, 341, 341], "highest_polar_longitudinal_frequency_cm-1": 342}, "measured": ["Measured on ZnS (zincblende, F-43m): electronic permittivity 5.", "Measured on ZnS (phase not stated): electronic permittivity 5.07 (300 K).", "Measured on ZnS (ZnS type): electronic permittivity 5.07.", "Measured on ZnS (F-43m): highest zone-centre phonon 276.9 cm⁻¹ (inelastic neutron scattering at room temperature).", "Measured on ZnS (F-43m): highest zone-centre phonon 277 cm⁻¹ (Raman scattering at room temperature).", "Measured on ZnS (F-43m): highest zone-centre phonon 277.5 cm⁻¹ (16 K, Raman scattering).", "Measured on ZnS (phase not stated): refractive index 2.36 (at 600 nm).", "Measured on ZnS (zincblende, F-43m): refractive index 2.37 (average index).", "Measured on ZnS (cubic, F-43m): refractive index 2.4 (at 632 nm, 298 K).", "Measured on ZnS (wurtzite, P63mc): size of the birefringence 0.004 (single crystal, at 1400 nm).", "Measured on ZnS (wurtzite, P63mc): size of the birefringence 0.02.", "Measured on ZnS (cubic, F-43m): static permittivity 8.32.", "Measured on ZnS (phase not stated): static permittivity 8.7.", "Measured on ZnS (sphalerite, F-43m): static permittivity 8.32 (single crystal, clamped (constant strain)).", "Measured on ZnS (phase not stated): zone-centre LO phonon 43.6 meV.", "Measured on ZnS (zincblende, F-43m): zone-centre LO phonon 43.2 meV (4 K).", "Measured on ZnS (zincblende, F-43m): zone-centre LO phonon 350 cm⁻¹ (298 K, Raman scattering)."], "ground_state": {"method": "r²SCAN", "program": "dft", "energy_above_hull_meV_per_atom": 0, "magnetic_order": "none"}, "notes_on_the_results": {"notes": ["The k-mesh may be coarse for the vibrations. It wasn't refined further, since a small error in their forces would change the static permittivity by under 4%.", "Of the 3.07 that the ions add to the mean permittivity, 2.01 comes from the vibration at 274 cm⁻¹ (kinetic energy 67% S and 33% Zn) and 1.05 from that at 272 cm⁻¹ (67% S and 33% Zn). The polar vibrations' mean frequency, weighted by what each adds and taken over inverse squares, is 273 cm⁻¹.", "The lowest optical vibration's kinetic energy is 70% Zn and 30% S, and the highest one's 74% S and 26% Zn."]}, "run_times": {"this_property": ["r²SCAN DFPT Γ-point phonons, permittivity and Born charges with their ground state (12 atoms, 98 k-points, 128-point k-mesh for the field's response in a reduced basis): 1.9 min on 16 vCPUs (AMD EPYC)."]}}